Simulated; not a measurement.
{"formula": "Ba3SrSb3", "space_group": "P2_13", "property": "Bader charges", "method": {"name": "r²SCAN+rVV10, with Bader's analysis of the density", "program": "our DFT code", "known_error": "In our tests on over 100 crystals, our DFT code's and VASP's mean charges of an element differed by 0.01 e in the median, and by about 0.3 e at most, in perchlorates, where our DFT code's match a calculation with all the electrons."}, "notes": ["A Bader charge is not an oxidation state: in a salt it's usually smaller, and in an alloy it also counts how the atoms share the space.", "Our own script averages the atoms' charges, and gives any maximum of the density on a bond between two like atoms of a non-metal or metalloid to those atoms.", "Electrons between the atoms, as in an electride, count as an atom's unless the density has a maximum there.", "The values leave out spin–orbit coupling."], "caution": "The crystal's structure or ground state is in some doubt; see the notes after the results.", "values": {"mean_charges_e": {"Ba": 1.25, "Sr": 1.4, "Sb": -1.72}, "mean_basin_volumes_Å3": {"Ba": 30.0, "Sr": 22.6, "Sb": 54.2}}, "structure": {"cell": {"a": 10.327}, "sites": [["Ba", "4a", 0.0743, 0.0743, 0.0743], ["Ba", "4a", 0.3215, 0.3215, 0.3215], ["Ba", "4a", 0.5739, 0.5739, 0.5739], ["Sr", "4a", 0.8232, 0.8232, 0.8232], ["Sb", "12b", 0.0051, 0.7503, 0.1203]], "relaxed_in": "r²SCAN+rVV10", "starting_structure": "a calculated one from the Alexandria database"}, "ground_state": {"method": "r²SCAN+rVV10", "program": "our DFT code", "energy_above_hull_meV_per_atom": 44, "magnetic_order": "none"}, "notes_on_the_results": {"notes": ["The remaining notes are on the crystal's structure and ground state.", "The ground state's Fermi level lies about 0.4 eV below a gap of about 1.3 eV, with 4 holes between them for every 28 atoms.", "Spin–orbit coupling takes the ground state's density of states at the Fermi level from 1.02 to 0.75 per eV per atom. So large a change may come from a sharp peak, and is then unreliable."]}, "run_times": {"this_property": ["Our DFT code, r²SCAN+rVV10 single point with Bader charges (28 atoms, 5×5×5 k-mesh): 48 s on 16 vCPUs (Intel Xeon)."]}}